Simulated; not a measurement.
{"formula": "Nb14S5", "space_group": "Pnma", "property": "vacancy", "of": {"defect": "Nb vacancy", "site": ["Nb", "4c", 0.2986, 0.25, 0.5346], "charge": 0}, "method": {"name": "r²SCAN supercell, relaxed in a fixed cell", "program": "dft", "known_error": "In 25 pure metals the vacancy's energy was 0.3 eV from the measured one on average and up to 1.1 eV off; no alloy or metallic compound was checked, and of magnetic compounds only two oxides, whose O vacancies were 0.3 and 0.9 eV too high."}, "notes": ["It is in a supercell of 228 atoms that repeats every 10.2 Å.", "In the compound the chemical potential of Nb is at most its element's, and wherever it is lower, the vacancy costs less by as much.", "An element's sites are numbered in the order in which the structure lists them."], "values": {"formation_energy_with_its_atom_put_in_its_element_eV": 0.53, "the_same_with_no_atom_moved_eV": 0.84, "element_as": "bcc Nb (space group Im-3m)", "change_of_net_moment_muB": 0.0}, "structure": {"cell": {"a": 18.58, "b": 3.39, "c": 19.852}, "sites": [["Nb", "4c", 0.0079, 0.25, 0.2265], ["Nb", "4c", 0.102, 0.25, 0.3645], ["Nb", "4c", 0.1188, 0.25, 0.8333], ["Nb", "4c", 0.1385, 0.25, 0.5201], ["Nb", "4c", 0.1705, 0.25, 0.1516], ["Nb", "4c", 0.201, 0.25, 0.6779], ["Nb", "4c", 0.2553, 0.25, 0.2963], ["Nb", "4c", 0.2813, 0.25, 0.9195], ["Nb", "4c", 0.2986, 0.25, 0.5346], ["Nb", "4c", 0.3597, 0.25, 0.758], ["Nb", "4c", 0.43, 0.25, 0.1211], ["Nb", "4c", 0.4488, 0.25, 0.6155], ["Nb", "4c", 0.4502, 0.25, 0.4486], ["Nb", "4c", 0.4668, 0.25, 0.9558], ["S", "4c", 0.0966, 0.25, 0.034], ["S", "4c", 0.2892, 0.25, 0.0799], ["S", "4c", 0.3223, 0.25, 0.411], ["S", "4c", 0.3786, 0.25, 0.2386], ["S", "4c", 0.4857, 0.25, 0.8224]], "relaxed_in": "r²SCAN", "starting_structure": "a measured one from the Crystallography Open Database"}, "ground_state": {"method": "r²SCAN", "program": "dft", "energy_above_hull_meV_per_atom": 0, "magnetic_order": "none"}, "notes_on_the_results": {"notes": ["Of the sites that DFT relaxed, the cheapest is Nb9.", "Relaxing moves the nearest atoms: 5 S by 0.09 Å inwards on average; 3 Nb by 0.03 Å inwards on average.", "A learned potential (PET-OMat) gave DFT its first guesses, and found no other low minimum by pushing the atoms around this vacancy. Also relaxed: Nb13, 0.73 eV higher (its largest move is S's 0.10 Å); Nb6, 0.74 eV higher (its largest move is S's 0.14 Å); Nb3, 0.90 eV higher (its largest move is S's 0.09 Å). That comparison is only on the relaxation's coarser k-points. Further sites were relaxed only with that potential, which puts Nb11, Nb12, Nb4 and 7 more higher, though it can misrank them."]}, "run_times": {"this_property": ["Choice of a supercell: 2 s on 16 vCPUs (AMD EPYC).", "The learned potential PET-OMat, relaxations of a supercell with a vacancy (227 atoms, 14 defect positions): 94 s on 16 vCPUs (Intel Xeon).", "r²SCAN relaxation in a fixed cell, 5 runs (4 k-points): from 5.5 min (228 atoms, 5 steps) to 7.2 min (227 atoms, 5 steps) on 16 vCPUs (AMD EPYC), summing to 33 min.", "r²SCAN single point, 14 runs: from 34 s (76 atoms, 12 k-points) to 9.1 min (227 atoms, 4 k-points, spin-polarised) on 16 vCPUs (AMD EPYC), summing to 78 min.", "r²SCAN single point (227 atoms, 54 k-points): 24 min on 32 vCPUs (Intel Xeon).", "Together these used 43 vCPU-hours.", "Its runs, timed or not, include those on the perfect crystal, but not any shared ones behind its element's energy."]}}